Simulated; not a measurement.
{"formula": "BaFe(SO4)2", "space_group": "P-1", "property": "band gap and magnetic moments under pressure", "method": {"name": "r²SCAN+U (U = 2.5 eV on Fe), from cells of slightly less and more volume with the shape and atoms relaxed, at 0 K", "program": "dft", "known_error": "In our tests of r²SCAN on nine mostly stiff crystals without moments, the gap's dE/d ln V was on average 1.0 eV from the measured one and its dE/dP 7 meV per GPa, though a soft crystal's error per GPa can be many times that, and those tests say nothing of a magnet's slopes."}, "notes": ["The remaining notes are on the crystal's structure and ground state.", "In our tests on oxides, the gap in r²SCAN with a U missed measured ones by 0.5 eV on average, and was about as often too wide as too narrow.", "r²SCAN+U can choose the wrong magnetic order, or give one to a crystal that really has none.", "With a U, an order of the d orbitals can distort a crystal far more than it really does."], "caution": "Some of these results are doubtful; see the notes after them.", "values": {"gap_slope_with_pressure_meV_per_GPa": 7.2, "gap_slope_with_log_volume_eV": -0.29, "least_direct_gap_slope_with_log_volume_eV": -0.38, "log_moment_slope_with_log_volume": 0.01, "hydrostatic_bulk_modulus_GPa": 40.7}, "structure": {"cell": {"a": 4.974, "b": 4.979, "c": 7.618, "alpha": 89.46, "beta": 89.02, "gamma": 60.33}, "sites": [["Ba", "1a", 0, 0, 0], ["Fe", "1b", 0, 0, 0.5], ["S", "2i", 0.3289, 0.3357, 0.2626], ["O", "2i", 0.0765, 0.6403, 0.321], ["O", "2i", 0.2705, 0.0848, 0.3236], ["O", "2i", 0.3327, 0.3322, 0.0675], ["O", "2i", 0.3678, 0.7191, 0.678]], "relaxed_in": "r²SCAN+U (U = 2.5 eV on Fe)", "starting_structure": "a calculated one, made by putting other elements into a structure from the Materials Project or the Crystallography Open Database and relaxing it with the learned potential PET-OMat"}, "ground_state": {"method": "r²SCAN+U", "program": "dft", "energy_above_hull_meV_per_atom": 17, "band_gap_eV": 3.49, "magnetic_order": "antiferromagnetic", "kind_of_order_is_decided_in_this_method": false}, "notes_on_the_results": {"notes": ["With 2% less and more volume (steps of 0.02 in ln V), and the shape and atoms relaxed, in the same magnetic order, the pressure changes by +0.86 and −0.77 GPa, which is a bulk modulus of 40.7 GPa. Each 1% of volume changes a by 0.41%, b by 0.38% and c by 0.20%, and the angles too.", "The r²SCAN+U gap changes by +5 meV when squeezed and by −6 meV when stretched, so dE/d ln V is −0.29 eV and dE/dP is 7.2 meV per GPa.", "The least direct gap changes by +8 meV when squeezed and by −8 meV when stretched, so its dE/d ln V is −0.38 eV and its dE/dP is 9.4 meV per GPa.", "The integral of the spin density's size, which is 0.33 μB per atom, changes by −0.02% when squeezed and by +0.02% when stretched, so d ln m/d ln V is 0.01.", "A slope of under 1 eV in the volume is within the method's error, so even its sign is unsure.", "The remaining notes are on the crystal's structure and ground state.", "The crystal's relaxation began in space group P-3 with 12 atoms in the primitive cell, and didn't keep that symmetry.", "The magnetic order is undecided, since the lowest states are too close to rank with confidence.", "The gap depends on the order: in r²SCAN+U and on the same k-points, another state, with a net moment of 4.0 μB per formula unit, has a gap that is 0.10 eV narrower."]}, "run_times": {"this_property": ["r²SCAN+U relaxation in a fixed cell, 11 runs (24 atoms, 120 k-points, spin-polarised): from 35 s (1 step) to 2.6 min (6 steps) on 16 vCPUs (AMD EPYC), summing to 18 min.", "r²SCAN+U single point with band energies, 3 runs (24 atoms, 120 k-points, bands at 68 k-points, spin-polarised): 36 to 49 s each on 16 vCPUs (AMD EPYC), summing to 2.2 min.", "Together these used 5.4 vCPU-hours."]}}